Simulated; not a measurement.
{"formula": "Sr6Te5Se", "space_group": "C2/m", "property": "effective masses", "method": {"name": "r²SCAN+rVV10 without spin–orbit coupling or phonons, as the bare bands' conductivity masses, averaged over each edge's carriers at 300 K", "program": "The DFT code and BoltzTraP2 26.3.1", "known_error": "In our tests against HSE06 with spin–orbit coupling, r²SCAN's mean masses were 8% off for the electrons of 12 semiconductors and 13% off for the holes of nine, which were mostly too light."}, "notes": ["A carrier's mass is the harmonic mean over directions.", "The distance to the next band is the least at one k-point, among the states within 0.1 eV of the edge.", "Spin–orbit coupling on its heavy atoms can change the masses markedly.", "Coordinates of k are in the reciprocal axes of the conventional cell.", "The remaining notes are on the crystal's structure and ground state.", "The gap in r²SCAN+rVV10 is typically 20 to 30% too narrow, by our tests.", "With spin–orbit coupling a gap in r²SCAN+rVV10 is usually too narrow, so it needn't be nearer the real one than the gap without."], "values": {"electron_mass_mₑ": 0.37, "electron_masses_by_direction_mₑ": {"at 2° from [10−1]": 0.36, "across that direction": 0.37}, "electron_density_of_states_mass_mₑ": 0.93, "effective_density_of_conduction_states_at_300_K_per_cm3": 2.2e+19, "conduction_bottom_at": "zone-boundary point k = (0.5, 0.5, −0.5)", "distance_to_the_next_conduction_band_eV": 0.46, "hole_mass_mₑ": 0.7, "hole_masses_by_direction_mₑ": {"at 8° from [10−1]": 0.71, "across that direction": 0.7}, "hole_density_of_states_mass_mₑ": 1.2, "effective_density_of_valence_states_at_300_K_per_cm3": 3.3e+19, "valence_top_at": "Γ", "distance_to_the_next_valence_band_eV": 0.0}, "structure": {"cell": {"a": 8.083, "b": 13.996, "c": 8.078, "beta": 109.49}, "sites": [["Sr", "4i", 0.259, 0, 0.7451], ["Sr", "8j", 0.2429, 0.3385, 0.7443], ["Te", "2a", 0, 0, 0], ["Te", "4g", 0, 0.3309, 0], ["Te", "4h", 0, 0.1664, 0.5], ["Se", "2d", 0, 0.5, 0.5]], "relaxed_in": "r²SCAN+rVV10", "starting_structure": "a calculated one from the Alexandria database"}, "ground_state": {"method": "r²SCAN+rVV10", "program": "dft", "energy_above_hull_meV_per_atom": 11, "magnetic_order": "none"}, "run_times": {"this_property": ["r²SCAN+rVV10 single point with band energies, 6 runs (12 atoms, 3×3×3 k-mesh): from 10 s (bands at 39 k-points) to 39 s (bands at 270 k-points) on 16 vCPUs, summing to 2.3 min.", "BoltzTraP2, band interpolation and Boltzmann transport (12 atoms, 5 bands, 784 irreducible k-points): 23 s on 4 vCPUs (Intel Xeon).", "Together these used 39 vCPU-minutes."]}}